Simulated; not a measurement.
{"formula": "Li4GeS4", "space_group": "Pnma", "property": "relaxed structure and ground state", "method": {"name": "AM05", "program": "VASP 6.6.1", "in_general": "The crystal is relaxed with density functional theory in VASP, a plane-wave PAW code, using AM05, a GGA functional, with spin. DFT starts from a learned potential's guess (PET-MAD or PET-OMat) where that lies near the starting structure, and from the starting structure too where the guess goes far. A few collinear magnetic orders are tried wherever a moment survives, and the relaxation keeps the starting symmetry unless such an order lowers it. All this is at 0 K, for perfectly ordered crystals, without zero-point energy, spin–orbit coupling, a Hubbard U or long-range dispersion forces. VASP gives the energies, forces and stresses, and our own optimiser moves the atoms and the cell, with the stress corrected for the finite cutoff."}, "values": {"volume_Å3_per_atom": 18.65, "density_g_per_cm3": 2.26, "band_gap_eV": 2.53, "least_direct_gap_eV": 2.62, "magnetic_order": "none"}, "structure": {"cell": {"a": 14.104, "b": 7.753, "c": 6.14}, "sites": [["Li", "4a", 0, 0, 0], ["Li", "4c", 0.0861, 0.25, 0.3713], ["Li", "8d", 0.1776, 0.5012, 0.8109], ["Ge", "4c", 0.4113, 0.25, 0.8506], ["S", "4c", 0.0617, 0.25, 0.7703], ["S", "4c", 0.4143, 0.25, 0.2112], ["S", "8d", 0.1559, 0.5137, 0.2182]], "relaxed_in": "AM05", "starting_structure": "a measured one from the Crystallography Open Database", "before_relaxation": {"space_group": "Pnma", "cell": {"a": 14.034, "b": 7.755, "c": 6.15}, "sites": [["Li", "4a", 0, 0, 0], ["Li", "4c", 0.0873, 0.25, 0.3685], ["Li", "8d", 0.1768, 0.5027, 0.8003], ["Ge", "4c", 0.4108, 0.25, 0.8506], ["S", "4c", 0.061, 0.25, 0.7685], ["S", "4c", 0.4129, 0.25, 0.2034], ["S", "8d", 0.1572, 0.5149, 0.2242]]}}, "measured": ["Measured at an unlisted temperature: a = 14.034 Å, b = 7.755 Å and c = 6.150 Å (Solid State Ionics 154, 789, 2002; COD 1531922). The relaxed volume is 0.3% larger. In the measured cell, the relaxed fractional coordinates put every atom within 0.07 Å of its measured place."], "notes_on_the_results": {"notes": ["Relaxed Li₄GeS₄: space group Pnma, 36 atoms in the primitive cell, 18.65 Å³ per atom, 2.26 g/cm³", "Neighbours: Li1 has 6 S (2 at 2.55, 2 at 2.58 and 2 at 2.89 Å) and 2 Li at 2.76 Å [LiS₆ octahedron, uneven bonds, angles 86 to 94°]. Li2 and Li3 have 4 S at 2.40 to 2.56 Å [LiS₄, with angles of 93 to 124°]. Ge has 4 S (1 at 2.21, 2 at 2.22 and 1 at 2.25 Å) [GeS₄ tetrahedron]. S1 has 1 Ge at 2.25 Å and 5 Li (1 at 2.47, 2 at 2.55 and 2 at 2.56 Å). S2 has 1 Ge at 2.21 Å and 5 Li (2 at 2.40, 1 at 2.48 and 2 at 2.89 Å). S3 has 1 Ge at 2.22 Å and 4 Li at 2.42 to 2.58 Å. The shortest Li–Ge distance is 3.00 Å.", "Elemental S couldn't be calculated in AM05, so there is no formation energy.", "Magnetism: no moments survive from a start with parallel spins.", "Band gap (AM05): 2.53 eV, indirect, from Γ to a point near k = (0, 0, 0.33). The least direct gap is 2.62 eV, at Γ. Here k is in the reciprocal axes of the conventional cell."]}, "run_times": {"this_calculation": ["The learned potential PET-MAD, first guess at the structure, which DFT may not use (36 atoms): 14 s on 4 vCPUs (Intel Xeon).", "VASP, AM05 single point, 2 runs (36 atoms): 98 s (36 k-points) and 1.9 min (8 k-points, spin-polarised, light settings) on 32 vCPUs.", "The learned potential PET-OMat, finite-difference Hessian to precondition DFT's relaxation (36 atoms): 8 s on 4 vCPUs (Intel Xeon).", "VASP, AM05 relaxation (36 atoms, 8 k-points, 3 steps): 3.1 min on 32 vCPUs (AMD EPYC).", "VASP, AM05 single point with band energies (36 atoms, 18 k-points, bands at 62 k-points): 4.6 min on 32 vCPUs (Intel Xeon).", "Together these used 6.0 vCPU-hours."]}}